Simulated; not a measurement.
{"formula": "AlN", "crystal": "AlN", "space_group": "P6_3mc", "property": "how much a point defect lowers the lattice thermal conductivity", "of": {"defect": "W on Al's site", "site": "2b (0.3333, 0.6667, 0.0017)", "charge": 3, "unpaired_electrons": 0, "guest's_distance_from_that_site_in_r²SCAN_Å": 0.06, "masses_amu": {"W": 183.8, "Al": 27.0}, "1e20_per_cm3_as_percent_of_the_atoms": 0.1}, "series": ["Defects on Al's site in AlN, at a charge of +3, as scatterers of heat", "W on Al's site in AlN, at each charge, as a scatterer of heat", "W on Al's site in different crystals, at a charge of +3, as a scatterer of heat"], "method": {"programs": "VASP 6.6.1 for the forces, phono3py 4.13 for three-phonon scattering and the Boltzmann equation, FourPhonon 1.3 for four-phonon scattering, and our own scripts for the sum over the three lowest branches, isotope scattering (by Tamura's formula), relaxations, force constants and T-matrix", "steps": ["The defect's spin and starting structure were taken from a separate search of ours in VASP, among several structures. By that search's energies in r²SCAN, set against HSE06's band edges, this is its stable charge for Fermi levels from 0 to 1.75 eV above the valence-band top, in a gap of 5.6 eV.", "It was relaxed in r²SCAN in supercells of 72 and 192 sites, and from r²SCAN's structure in HSE06 and in PBEsol in 72, each at that method's own lattice constants, in a uniform background charge. Since one k-point can distort a defect in the small supercell, r²SCAN relaxed it there with 3 symmetric ones, and the force that one alone then leaves was taken out of the other two methods' relaxations. Its distances and stretching constants are given for the large supercell in r²SCAN, and for the small one in the other two.", "In each of those, force constants were calculated for the guest and its first neighbours, and for any far-moved or spin-bearing atoms and their neighbours, by moves of ±0.02 Å, with symmetry used for equivalent atoms. In r²SCAN's small supercell that was done for the nearest 18 atoms, out to about the second neighbours, and every method takes the outer ones' part from there. HSE06 and PBEsol take the change from the small supercell to the large one from r²SCAN. Further out, to about 9 Å, the change in the force constants comes from the defect's strain and the pure crystal's third-order constants.", "Each phonon's rate of scattering is the T-matrix's, which holds to all orders for one defect in an endless crystal (after Mingo and others, 2010). It's averaged over the defect's orientations, multiplied by the concentration, and added to the phonon's other rates. A rate that is given for a frequency is a weighted mean over the phonons within about 12% of it, each scaled to it as the fourth power (or within about 20% and as the square, for the pure crystal's). So near a sharp resonance it can be far from the rate at that very frequency. Mass and bonds interfere, so their separate parts don't add up to the whole. A resonance here is a frequency at which one scattering channel's phase shift rises through an odd multiple of π/2, where that channel scatters as strongly as it can. It may be sharp or very broad, and is counted only if the shift goes on by at least 0.1π before it falls back. The shifts are found with the crystal's spectrum smoothed over about 0.2% of its highest frequency, so a resonance that needs a sharper feature of that spectrum, such as a flat band's edge, isn't counted. In 200 tests on coarser grids of frequencies and wavevectors, 96% gave the same result within 3%. In the others the lowest resonance moved by up to 60%, or was found on only one grid.", "The pure crystal was relaxed in each method, at 0 K and with no thermal expansion. HSE06's was relaxed in r²SCAN with the hybrid's change in the forces and stress added, as found in a supercell of 72 atoms.", "Its harmonic force constants come from moving each atom by ±0.02 Å, in r²SCAN in a supercell of 192 atoms. HSE06's and PBEsol's are those, plus the method's own difference from r²SCAN in 72 atoms. Each supercell has one k-point, away from Γ, and a cutoff of 420 eV. The dipoles' long-range part has VASP's Born charges in PBEsol, and the electronic permittivity in r²SCAN from our DFT code. It's multiplied by 1.01 in HSE06 and 0.92 in PBEsol, as fitted to their distant force constants.", "Its third- and fourth-order constants were fitted to the forces in small, randomly shaken supercells, in r²SCAN and in PBEsol. HSE06 has no fit of its own. It takes r²SCAN's, with the third order multiplied by 0.99, the ratio of the two methods' cubic forces in one shaken supercell.", "The conductivity is the lattice's alone, with three-phonon, four-phonon and natural isotope scattering, and is a mean over directions unless one is named. Relaxation times were summed over a mesh of 10,625 wavevectors, except in the three lowest branches, which our own script summed over 6,000 distinct ones that crowd towards Γ. There the three- and four-phonon rates are interpolated, with the three-phonon ones near Γ calculated on meshes two and four times as fine. For longer waves than were calculated, both are taken to fall as the square of the frequency. What the full solution of the Boltzmann equation adds to the relaxation times' result was taken from a mesh of 2,025 wavevectors, and the tunnelling between branches was added."], "known_error": "This method missed our pass mark against measurements at 300 K. For 11 impurities that give few free carriers, r²SCAN's added thermal resistivity is typically off by a factor of 1.6, either way, where the mark was 1.5. The worst three are off by 2.5 to 3, and the conductivity itself typically by 22%. Of 21 pairs of their samples that differ clearly, 15 are in the right order. A twelfth impurity gave no result. It's much worse for dopants that give free carriers. For five in Si, 3C-SiC and GaN, the measured added resistivity is typically four times r²SCAN's, and can be far more, probably because the carriers' own scattering is left out. So these values aren't those of a crystal with that many free carriers. The change in the force constants is cut off beyond the nearest atoms, in every method alike. Against r²SCAN's own forces for a frozen sound wave, on ten dopants, that put the bonds' part of the scattering off by about 10% in the middle of the acoustic band, and by a typical factor of 1.5 (2.7 at worst) at the lowest frequencies tested, either way. Against published calculations of 12 defects, r²SCAN's added resistivity is within 40% for nine. For three shallow dopants it's about two to four times smaller than theirs, which we haven't explained."}, "results": {"r²SCAN": {"mean_conductivity_at_300_K_without_free_carriers_W_per_m_K": {"pure": 339, "1e17 per cm³": 336, "1e18 per cm³": 312, "1e19 per cm³": 221, "1e20 per cm³": 84.4, "1e21 per cm³": 21.2}, "defects_per_cm3_that_lower_it_by": {"a tenth": 1.4e+18, "half": 2.3e+19}, "with_1e20_defects_per_cm3": {"fall_at_300_K_percent": 75, "added_thermal_resistivity_at_300_K_m_K_per_kW": 8.9, "conductivity_at_300_K_with_part_of_the_scattering_W_per_m_K": {"the change of mass alone": 118, "the change of the bonds alone": 200}, "other_conductivities_W_per_m_K": {"across c, at 300 K": {"pure": 347, "with_defects": 84.3}, "along c, at 300 K": {"pure": 324, "with_defects": 84.7}, "at 200 K": {"pure": 724, "with_defects": 103}, "at 400 K": {"pure": 219, "with_defects": 72.5}, "at 600 K": {"pure": 129, "with_defects": 56.9}, "with boundaries that limit free paths to 20 nm, at 300 K": {"pure": 36.8, "with_defects": 24.1}, "with boundaries that limit free paths to 100 nm, at 300 K": {"pure": 103, "with_defects": 42.1}, "with boundaries that limit free paths to 1000 nm, at 300 K": {"pure": 227, "with_defects": 57.7}}, "below_which_half_of_the_heat_is_carried_by_relaxation_times_at_300_K": {"frequency_THz": {"pure": 5.4}, "free_path_nm": {"pure": 280}}, "mean_scattering_rates_of_phonons_at_300_K_per_ns": {"2 THz": {"by_the_defects": 7.8, "by_their_mass_alone": 7.1, "by_their_bonds_alone": 0.41, "in_the_pure_crystal": 3.2}, "3 THz": {"by_the_defects": 140, "by_their_mass_alone": 120, "by_their_bonds_alone": 2.1, "in_the_pure_crystal": 7.0}, "4 THz": {"by_the_defects": 440, "by_their_mass_alone": 550, "by_their_bonds_alone": 6.6, "in_the_pure_crystal": 13}, "6 THz": {"by_the_defects": 140, "by_their_mass_alone": 89, "by_their_bonds_alone": 33, "in_the_pure_crystal": 32}, "8 THz": {"by_the_defects": 150, "by_their_mass_alone": 56, "by_their_bonds_alone": 110, "in_the_pure_crystal": 63}, "12 THz": {"by_the_defects": 200, "by_their_mass_alone": 76, "by_their_bonds_alone": 150, "in_the_pure_crystal": 150}}}, "lowest_resonance": {"frequency_THz": 3.5}, "the_guest's_neighbours": [{"to": "3 N", "distance_Å": 1.88, "stretching_constant_eV_per_Å2": 25.1}, {"to": "1 N", "distance_Å": 1.88, "stretching_constant_eV_per_Å2": 23.5}], "Al's_neighbours_in_the_pure_crystal": [{"to": "3 N", "distance_Å": 1.89, "stretching_constant_eV_per_Å2": 9.0}, {"to": "1 N", "distance_Å": 1.9, "stretching_constant_eV_per_Å2": 8.2}], "principal_stiffnesses_against_moving_that_atom_alone_eV_per_Å2": {"W": [44.0, 53.4, 53.4], "Al in the pure crystal": [20.8, 23.0, 23.0]}}, "HSE06": {"mean_conductivity_at_300_K_without_free_carriers_W_per_m_K": {"pure": 334, "1e17 per cm³": 331, "1e18 per cm³": 308, "1e19 per cm³": 218, "1e20 per cm³": 83.1, "1e21 per cm³": 20.9}, "defects_per_cm3_that_lower_it_by": {"a tenth": 1.4e+18, "half": 2.3e+19}, "with_1e20_defects_per_cm3": {"fall_at_300_K_percent": 75, "added_thermal_resistivity_at_300_K_m_K_per_kW": 9.0, "conductivity_at_300_K_with_part_of_the_scattering_W_per_m_K": {"the change of mass alone": 117, "the change of the bonds alone": 196}, "other_conductivities_W_per_m_K": {"across c, at 300 K": {"pure": 342, "with_defects": 82.8}, "along c, at 300 K": {"pure": 320, "with_defects": 83.6}, "at 200 K": {"pure": 712, "with_defects": 102}, "at 400 K": {"pure": 216, "with_defects": 71.5}, "at 600 K": {"pure": 127, "with_defects": 56.2}, "with boundaries that limit free paths to 20 nm, at 300 K": {"pure": 36.8, "with_defects": 23.9}, "with boundaries that limit free paths to 100 nm, at 300 K": {"pure": 102, "with_defects": 41.5}, "with boundaries that limit free paths to 1000 nm, at 300 K": {"pure": 224, "with_defects": 56.6}}, "below_which_half_of_the_heat_is_carried_by_relaxation_times_at_300_K": {"frequency_THz": {"pure": 5.3}, "free_path_nm": {"pure": 280}}, "mean_scattering_rates_of_phonons_at_300_K_per_ns": {"2 THz": {"by_the_defects": 8.0, "by_their_mass_alone": 7.4, "by_their_bonds_alone": 0.44, "in_the_pure_crystal": 3.3}, "3 THz": {"by_the_defects": 140, "by_their_mass_alone": 130, "by_their_bonds_alone": 2.2, "in_the_pure_crystal": 7.1}, "4 THz": {"by_the_defects": 440, "by_their_mass_alone": 540, "by_their_bonds_alone": 6.8, "in_the_pure_crystal": 14}, "6 THz": {"by_the_defects": 140, "by_their_mass_alone": 87, "by_their_bonds_alone": 35, "in_the_pure_crystal": 32}, "8 THz": {"by_the_defects": 150, "by_their_mass_alone": 58, "by_their_bonds_alone": 110, "in_the_pure_crystal": 65}, "12 THz": {"by_the_defects": 200, "by_their_mass_alone": 76, "by_their_bonds_alone": 150, "in_the_pure_crystal": 150}}}, "lowest_resonance": {"frequency_THz": 3.5}, "the_guest's_neighbours": [{"to": "3 N", "distance_Å": 1.87, "stretching_constant_eV_per_Å2": 25.9}, {"to": "1 N", "distance_Å": 1.87, "stretching_constant_eV_per_Å2": 24.4}], "Al's_neighbours_in_the_pure_crystal": [{"to": "3 N", "distance_Å": 1.89, "stretching_constant_eV_per_Å2": 8.8}, {"to": "1 N", "distance_Å": 1.9, "stretching_constant_eV_per_Å2": 7.9}], "principal_stiffnesses_against_moving_that_atom_alone_eV_per_Å2": {"W": [45.7, 55.3, 55.3], "Al in the pure crystal": [20.6, 22.8, 22.8]}}, "PBEsol": {"mean_conductivity_at_300_K_without_free_carriers_W_per_m_K": {"pure": 308, "1e17 per cm³": 305, "1e18 per cm³": 284, "1e19 per cm³": 202, "1e20 per cm³": 77.3, "1e21 per cm³": 19.3}, "defects_per_cm3_that_lower_it_by": {"a tenth": 1.4e+18, "half": 2.4e+19}, "with_1e20_defects_per_cm3": {"fall_at_300_K_percent": 75, "added_thermal_resistivity_at_300_K_m_K_per_kW": 9.7, "conductivity_at_300_K_with_part_of_the_scattering_W_per_m_K": {"the change of mass alone": 110, "the change of the bonds alone": 176}, "other_conductivities_W_per_m_K": {"across c, at 300 K": {"pure": 314, "with_defects": 76.7}, "along c, at 300 K": {"pure": 297, "with_defects": 78.4}, "at 200 K": {"pure": 644, "with_defects": 93.1}, "at 400 K": {"pure": 201, "with_defects": 66.6}, "at 600 K": {"pure": 118, "with_defects": 52.4}, "with boundaries that limit free paths to 20 nm, at 300 K": {"pure": 35.5, "with_defects": 23.2}, "with boundaries that limit free paths to 100 nm, at 300 K": {"pure": 97.6, "with_defects": 40.2}, "with boundaries that limit free paths to 1000 nm, at 300 K": {"pure": 211, "with_defects": 54.5}}, "below_which_half_of_the_heat_is_carried_by_relaxation_times_at_300_K": {"frequency_THz": {"pure": 5.2}, "free_path_nm": {"pure": 260}}, "mean_scattering_rates_of_phonons_at_300_K_per_ns": {"2 THz": {"by_the_defects": 10, "by_their_mass_alone": 9.1, "by_their_bonds_alone": 0.64, "in_the_pure_crystal": 3.7}, "3 THz": {"by_the_defects": 240, "by_their_mass_alone": 190, "by_their_bonds_alone": 3.3, "in_the_pure_crystal": 7.8}, "4 THz": {"by_the_defects": 400, "by_their_mass_alone": 420, "by_their_bonds_alone": 10, "in_the_pure_crystal": 15}, "6 THz": {"by_the_defects": 120, "by_their_mass_alone": 72, "by_their_bonds_alone": 54, "in_the_pure_crystal": 36}, "8 THz": {"by_the_defects": 150, "by_their_mass_alone": 65, "by_their_bonds_alone": 100, "in_the_pure_crystal": 70}, "12 THz": {"by_the_defects": 200, "by_their_mass_alone": 72, "by_their_bonds_alone": 160, "in_the_pure_crystal": 180}}}, "lowest_resonance": {"frequency_THz": 3.2}, "the_guest's_neighbours": [{"to": "3 N", "distance_Å": 1.88, "stretching_constant_eV_per_Å2": 24.8}, {"to": "1 N", "distance_Å": 1.88, "stretching_constant_eV_per_Å2": 23.2}], "Al's_neighbours_in_the_pure_crystal": [{"to": "3 N", "distance_Å": 1.89, "stretching_constant_eV_per_Å2": 8.8}, {"to": "1 N", "distance_Å": 1.9, "stretching_constant_eV_per_Å2": 7.9}], "principal_stiffnesses_against_moving_that_atom_alone_eV_per_Å2": {"W": [41.8, 51.3, 51.3], "Al in the pure crystal": [19.6, 21.8, 21.8]}}}, "agreement": "At 300 K, 1e20 of these defects per cm³ lower the mean conductivity by 75% in r²SCAN, 75% in HSE06 and 75% in PBEsol. So the methods agree closely on the added resistivity, whose largest value is 1.09 times the smallest. Beside that of the Al that it replaces, the guest's mean stiffness is 126% higher in r²SCAN, 136% higher in HSE06 and 128% higher in PBEsol. In every method the change of mass alone scatters more than that of the bonds. The lowest resonance is at 3.5 THz in r²SCAN, 3.5 THz in HSE06 and 3.2 THz in PBEsol.", "structure": {"host": {"cell_in_Å": {"r²SCAN": {"a": 3.105, "c": 4.976}, "HSE06": {"a": 3.104, "c": 4.975}, "PBEsol": {"a": 3.113, "c": 4.982}}, "sites_in_r²SCAN": [["Al", "2b", 0.3333, 0.6667, 0.0017], ["N", "2b", 0.3333, 0.6667, 0.3833]], "starting_structure": "a measured one from the Crystallography Open Database"}, "the_guest's_place_in_r²SCAN_as_fractions_of_the_cell": [0.333, 0.666, 0.989], "nearby_atoms_in_r²SCAN_in_Å_from_the_guest_with_x_along_a_and_y_in_the_plane_of_a_and_b": [["W", 0.0, 0.0, 0.0], ["N", 0.0, 0.0, 1.88], ["N", 1.56, -0.9, -0.54], ["N", 0.0, 1.8, -0.54], ["N", -1.56, -0.9, -0.54], ["N", 0.0, 0.0, -2.97], ["Al", 1.58, -0.91, -2.56], ["Al", 0.0, 1.83, -2.56], ["Al", -1.58, -0.91, -2.56], ["Al", -1.63, 2.75, 0.08], ["Al", 1.57, -2.79, 0.08], ["Al", 3.2, 0.04, 0.08], ["Al", 1.63, 2.75, 0.08], ["Al", -3.2, 0.04, 0.08], ["Al", -1.57, -2.79, 0.08], ["Al", 1.63, -0.94, 2.6], ["Al", 0.0, 1.89, 2.6], ["Al", -1.63, -0.94, 2.6]]}, "notes": {"on all the methods": ["These values are for this defect alone, spread at random, with no clusters or precipitates. The higher concentrations may be far more than the crystal can dissolve.", "A charged defect comes with free carriers or with other defects that balance its charge, and their own scattering is left out, as is any heat that carriers conduct. For a shallow dopant, the free carriers can scatter more than the dopant does.", "The charge's pull on the ions is included only within the supercell. In 16 tests in r²SCAN, carrying it on to 11 Å by Coulomb's law typically raised the added resistivity by about 10% (from −4 to +21%), so it's probably a little low here, unless other charges screen that pull. The rates at the lowest frequencies typically rose by half, and at most nearly threefold, while some others fell. In 56 more tests it moved the lowest resonance by over 10% in about a tenth, and at most by a factor of two.", "Spin–orbit coupling is left out.", "In r²SCAN, the added resistivity at 1e20 per cm³ changes by 2.4% without the finest mesh of wavevectors, by relaxation times, and by 5.7% if the second neighbours' own force constants come from the strain alone.", "The pure crystal's own force constants and scattering rates were calculated once beforehand, in 203 core-hours, which the runs below leave out.", "VASP prints its BRMIX warning once in a charged cell's first, rough run, since that starts from neutral atoms' density. That one is harmless."]}, "run_times": ["r²SCAN relaxation in VASP, 2 runs (72 to 192 atoms): 311 to 822 s each on 32 vCPUs (AMD EPYC, Intel Xeon).", "r²SCAN relaxation in VASP (72 atoms): 47 s on 16 vCPUs (Intel Xeon).", "r²SCAN force constants in VASP (72 atoms): 1,270 s on 16 vCPUs (AMD EPYC).", "the change in the force constants, and the supercell's stability, 4 runs: 2 s each on 4 vCPUs (AMD EPYC).", "r²SCAN force constants in VASP, 2 runs (192 atoms): 824 to 2,062 s each on 32 vCPUs (AMD EPYC, Intel Xeon).", "the T-matrix, and the Boltzmann equation in phono3py, 3 runs: 195 to 286 s each on 16 vCPUs (Intel Xeon).", "the scattering's phase shifts, for any resonances, 3 runs: 65 to 91 s each on 16 vCPUs (AMD EPYC).", "HSE06 relaxation in VASP (72 atoms): 340 s on 16 vCPUs (AMD EPYC).", "HSE06 force constants in VASP (72 atoms): 1,540 s on 16 vCPUs (AMD EPYC).", "PBEsol relaxation in VASP (72 atoms): 82 s on 16 vCPUs (AMD EPYC).", "PBEsol force constants in VASP (72 atoms): 266 s on 16 vCPUs (Intel Xeon)."]}